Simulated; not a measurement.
{"formula": "RbAgGa2Cl8", "space_group": "P-3", "property": "spin–orbit splittings at the band edges", "method": {"name": "r²SCAN with spin–orbit coupling", "program": "dft", "known_error": "In our tests on 11 semiconductors with no atom heavier than tellurium, r²SCAN's split-off energies were typically 5% under the measured ones (in Carrier and Wei, arXiv:cond-mat/0403409), while its gaps are usually too narrow, and its spin splittings have had only one test against measurement (Sakano et al., arXiv:1205.3005)."}, "notes": ["The bands, and so the gap, were made self-consistent with spin–orbit coupling, with no atom moved.", "The crystal has an inversion, which with time reversal keeps every level twofold, so no band's spins are split.", "The remaining notes are on the crystal's structure and ground state.", "r²SCAN+rVV10 puts Cu's and Ag's filled d levels too high, so such a compound's gap is typically 1 to 2 eV too narrow, and can close."], "values": {"r²SCAN_gap_without_the_coupling_eV": 3.58, "r²SCAN_gap_with_the_coupling_eV": 3.56, "valence_top_at": "M", "conduction_bottom_at": "Γ", "valence_spin_splitting_meV": 0, "valence_spin_splitting_coefficient_α_eV_Å": 0, "conduction_spin_splitting_meV": 0, "conduction_spin_splitting_coefficient_α_eV_Å": 0}, "structure": {"cell": {"a": 6.319, "c": 9.174}, "sites": [["Rb", "1a", 0, 0, 0], ["Ag", "1b", 0, 0, 0.5], ["Ga", "2d", "1/3", "2/3", 0.2473], ["Cl", "2d", "1/3", "2/3", 0.0093], ["Cl", "6g", -0.0002, 0.3407, 0.3192]], "relaxed_in": "r²SCAN+rVV10", "starting_structure": "a calculated one from the Alexandria database"}, "ground_state": {"method": "r²SCAN+rVV10", "program": "dft", "energy_above_hull_meV_per_atom": 0, "magnetic_order": "none"}, "notes_on_the_results": {"notes": ["Without the coupling, neither edge is a threefold level that lies clear of the other bands, so no split-off energy is given."]}, "run_times": {"this_property": ["r²SCAN single point, 2 runs (12 atoms): 3 s (36 k-points) and 10 s (150 k-points) on 4 vCPUs (AMD EPYC).", "r²SCAN single point with band energies, 2 runs (12 atoms, 36 k-points): 7 s (bands at 10 k-points) and 11 s (bands at 39 k-points) on 4 vCPUs (AMD EPYC).", "r²SCAN+SOC single point with band energies (12 atoms, 36 k-points, with a search for the band edges over many further k-points): 15 s on 16 vCPUs (Intel Xeon).", "Together these used 6.1 vCPU-minutes."]}}